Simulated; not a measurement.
{"formula": "Ga2GeS", "space_group": "I-42d", "property": "surface energy and band edges", "of": {"face": "(1 0 1)", "terminations": ["S, with Ga at 0.63 Å and S at 1.25 Å beneath it as cut", "Ga, with Ge at 0.60 Å, Ga at 1.22 Å and Ge at 1.85 Å beneath it as cut"]}, "method": {"name": "r²SCAN on a slab", "program": "dft"}, "notes": ["The cut breaks 8.5 Ga–S (2.45 Å) and 2.8 Ga–Ge (2.41 Å) bonds per nm², for the two new faces together.", "The slab's two sides differ, so its energy and stress are their means, and any pair of numbers is in the order of the terminations.", "The slab is bare and stoichiometric. A learned potential (PET-OMat) chose its cut.", "The remaining notes are on the crystal's structure and ground state.", "The gap in r²SCAN is typically 20 to 30% too narrow, by our tests."], "caution": "Some of these results are doubtful; see the notes after them.", "values": {"mean_surface_energy_J_per_m2": null, "ionisation_energy_eV": null, "electron_affinity_eV": null}, "structure": {"cell": {"a": 5.582, "c": 11.331}, "sites": [["Ga", "8d", 0.2438, 0.25, 0.125], ["Ge", "4a", 0, 0, 0], ["S", "4b", 0, 0, 0.5]], "relaxed_in": "r²SCAN", "starting_structure": "a calculated one from the Alexandria database", "slab": {"atoms": 32, "thickness_A": 20.0, "surface_cell": {"a": 5.58, "b": 6.9, "gamma": 113.8}}}, "ground_state": {"method": "r²SCAN", "program": "dft", "energy_above_hull_meV_per_atom": 11, "magnetic_order": "none"}, "notes_on_the_results": {"notes": ["As cut, the slab has an electric field inside, from a polar cut or from charge that passes between its sides, and it wasn't relaxed. Another termination of this face needn't have one. Such a field tilts a slab's levels, and makes its energy depend on its thickness. So its figures are unreliable, and none is given as a value."], "on_the_method": {"known_error": "None applies, since it gives no value."}}, "run_times": {"this_property": ["The learned potential PET-OMat, first guess at the structure, which DFT may not use (8 atoms): 8 s on 4 vCPUs (AMD EPYC).", "The learned potential PET-OMat, screening and relaxations of candidate slabs, 3 runs (at most 128 atoms): from 41 s (1 face) to 3.0 min (13 faces) on 16 vCPUs (Intel Xeon), summing to 4.4 min.", "r²SCAN relaxation in a fixed cell, 8 runs (cell with vacuum): from 18 s (24 atoms, 9 k-points, 5 steps) to 1.9 min (64 atoms, 8 k-points, 8 steps) on 16 vCPUs (AMD EPYC), summing to 7.1 min.", "r²SCAN single point, 10 runs: from 9 s (8 atoms, 63 k-points) to 96 s (8 atoms, 1,040 k-points) on 4 vCPUs (AMD EPYC), summing to 5.0 min.", "r²SCAN single point, 13 runs: from 19 s (32 atoms, 12 k-points, cell with vacuum) to 4.0 min (64 atoms, 48 k-points, cell with vacuum) on 16 vCPUs (AMD EPYC), summing to 12 min.", "r²SCAN single point with band energies, 4 runs (cell with vacuum): from 55 s (40 atoms, 9 k-points, bands at 20 k-points) to 2.2 min (64 atoms, 18 k-points, bands at 18 k-points) on 16 vCPUs (AMD EPYC), summing to 6.0 min.", "r²SCAN single point with band energies (8 atoms, 75 k-points, bands at 1 k-point): 6 s on 4 vCPUs (AMD EPYC).", "HSE06 single point with band energies (8 atoms, 75 k-points, bands at 3 k-points): 31 s on 16 vCPUs (Intel Xeon).", "HSE06 single point, 4 runs (cell with vacuum): from 3.1 min (24 atoms, 4 k-points) to 3.2 h (48 atoms, 6 k-points) on 16 vCPUs (AMD EPYC), summing to 4.0 h.", "Together these used 72 vCPU-hours.", "These runs were for 5 cuts of its faces together."]}}